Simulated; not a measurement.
{"formula": "TaCo3B2", "space_group": "P6/mmm", "property": "orbital make-up of the electronic states", "method": {"name": "r²SCAN, with Löwdin's projections of the states", "program": "our DFT code", "known_error": "In our tests on 61 crystals, our DFT code and VASP agreed within 0.05 eV on a centre and 1 point on a share nine times in ten, but another choice of orbitals often changes a share by 10 to 60% of itself, and typically moves a centre by 0.1 eV, or by 0.3 for an early metal's d and 0.7 for a metal's p."}, "notes": ["Our DFT code projects the states on free atoms' orbitals, made orthogonal by Löwdin's method, and our own script averages over energy, so counts and shares are approximate.", "A shell's centre is the mean energy of the middle 80% of its filled states, over all its element's atoms, and its marks are the means around their 10% and 90% points. Its count includes its share of the bonds, so a formally empty shell has one too.", "Energies are from the Fermi level, and states are counted down to −12 eV, or −17 for Ta 5d and B 2p. A shell may have gaps between its marks, so its centre is a mean and needn't be a level. Weight in a distant band can pull a mark far out, and the centre too.", "Densities of states are of both spins, and are converged to about 5%, except beside narrow peaks and in dips. Those at the Fermi level are averaged over about 0.1 eV, so beside a steep edge they take in its tail.", "The rest of the states lies in shells that aren't named, such as most elements' outer s, or in no orbital, as between the atoms. Most metals' empty p shells aren't projected on, so their neighbours' counts and shares take in part of that weight.", "These states are calculated without spin–orbit coupling, which would split Ta 5d.", "The remaining notes are on the crystal's structure and ground state.", "r²SCAN puts the magnetic metals Cr, Fe and Co too low in energy beside many of their compounds, so one that has been made can seem unstable, most of all where that element is among its competing phases."], "structure": {"cell": {"a": 4.765, "c": 2.946}, "sites": [["Ta", "1a", 0, 0, 0], ["Co", "3g", 0.5, 0, 0.5], ["B", "2c", "1/3", "2/3", 0]], "relaxed_in": "r²SCAN", "starting_structure": "a calculated one from the Alexandria database"}, "values": {"filled_shells": {"Ta 5d": {"electrons_per_atom": 3.9, "centre_eV": -3.18, "lower_mark_eV": -6.8, "upper_mark_eV": -0.6}, "Co 3d": {"electrons_per_atom": 7.8, "centre_eV": -2.6, "lower_mark_eV": -5.3, "upper_mark_eV": -0.8}, "B 2p": {"electrons_per_atom": 2.7, "centre_eV": -4.87, "lower_mark_eV": -7.9, "upper_mark_eV": -2.1}}, "states_at_the_fermi_level_per_eV_per_atom": 0.45, "mean_states_per_eV_per_atom_in_ranges_from_the_fermi_level": {"−1.5 to 0 eV": 0.9, "−0.3 to 0 eV": 0.48, "0 to 0.3 eV": 0.42, "0 to 1.5 eV": 0.62}, "shares_at_the_fermi_level_percent": {"Co 3d": 60, "Ta 5d": 22, "B 2p": 10, "the rest": 8}, "states_at_the_fermi_level_per_eV_per_atom_of_its_element": {"Ta 5d": 0.61, "Co 3d": 0.54, "B 2p": 0.14}}, "ground_state": {"method": "r²SCAN", "program": "our DFT code", "energy_above_hull_meV_per_atom": 93, "magnetic_order": "none"}, "notes_on_the_results": {"notes": ["Within 1.5 eV of the Fermi level the density of states, per eV and atom and averaged over about 0.1 eV, is highest (1.42) at −1.00 eV. Within 1.5 eV of the Fermi level it is lowest (0.34) at the upper end of that range."]}, "run_times": {"this_property": ["Our DFT code, r²SCAN single point with density of states (6 atoms, 972 k-points, 5,632-point k-mesh for the density of states): 42 s on 4 vCPUs (Intel Xeon)."]}}